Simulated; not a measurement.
{"formula": "MnP", "space_group": "Pnma", "property": "altermagnetism and spin splitting", "method": {"name": "r²SCAN", "program": "dft", "known_error": "Its classing of a given order agreed with a second analysis for all 137 antiferromagnets in our tests, so it is as sure as the calculated order and structure."}, "notes": ["The remaining notes are on the crystal's structure and ground state.", "r²SCAN can give a metal moments that are too large, or that the real one lacks, and can choose the wrong order."], "caution": "The crystal's structure or ground state is in some doubt; see the notes after the results.", "structure": {"cell": {"a": 5.223, "b": 3.216, "c": 5.877}, "sites": [["Mn", "4c", 0.0037, 0.25, 0.1969], ["P", "4c", 0.1868, 0.25, 0.57]], "relaxed_in": "r²SCAN", "starting_structure": "a measured one from the Crystallography Open Database"}, "values": {"is_altermagnet": false, "largest_spin_moment_within_a_sphere_μB": 2.25, "best_other_order_less_best_altermagnet_meV_per_magnetic_atom": -111}, "measured": ["Measured: ordered moment 1.3 μB (for Mn).", "Measured: ordered moment 1.29 μB (for Mn, roughly, in the ferromagnetic phase)."], "ground_state": {"method": "r²SCAN", "program": "dft", "energy_above_hull_meV_per_atom": 0, "magnetic_order": "antiferromagnetic"}, "notes_on_the_results": {"notes": ["In the calculated order, spins are opposed in half of the Mn–Mn pairs at 2.68 Å and in none at 2.82 Å. The real crystal's pattern can be another.", "It isn't an altermagnet, since a translation takes one spin's atoms to the other's, which makes the two spins' bands the same at every k-point. Of the orders that were searched, the best altermagnet lies 111 meV per Mn higher. That compares the best order of each sort on the structure and k-points of the search's rougher runs, and so leaves out what each gains by relaxing.", "The remaining notes are on the crystal's structure and ground state.", "In its magnetic order, a distortion shifts atoms by up to 0.02 Å, which is averaged out in the structure that is given."]}}